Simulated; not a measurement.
{"step": "SiHI2* → SiI2* + H*", "face": "C54-TiSi₂(131)", "about": "Part of a network of reactions for the thermal atomic layer deposition of TiSi2 on itself. The slab was cut from the crystal at rev-vdW-DF2's lattice (a = 4.805, b = 8.267, c = 8.541 Å), and is 7.5 Å thick, with its lowest 50% of atoms held and Si and Ti outermost. In rev-vdW-DF2 its surface energy is 10% above that of the lowest face that was tried, (111), at chemical potentials midway between those of the film's equilibria with its two neighbouring solids. In rev-vdW-DF2's tests of this slab with Cl, CO and an adatom, a finer k-mesh than the energies' moved an energy of adsorption by up to 0.01 eV (0.8%), a wider cell (where the site was the same) by 0.008 eV (0.5%), and more held layers by 0.01 eV (0.7%), where the percentages are of those energies' mean size. By rev-vdW-DF2's static energies this ending would take up more Si even at the film's Si-poor limit, so a lone fragment here binds to a face that would probably be partly covered. The film is taken to be this form of the crystal, though it may grow in another, or be amorphous.", "method": "Plane-wave PAW DFT in our DFT code. rev-vdW-DF2 made the structures and vibrations, from starts that learned potentials proposed, and r²SCAN+rVV10, optB88-vdW and RPBE are single points on those structures. optB88-vdW is close kin to rev-vdW-DF2, so their agreement shows little, and RPBE has no dispersion, so it binds large fragments too weakly. A star marks what is adsorbed. Each fragment is alone in its cell on a clean face, where a film that grows is crowded and rough. Energies are electronic, with no zero-point energy unless they say so. The slab is Ti24Si48, with its lowest 36 atoms held, in a cell of 1.11 nm² by 25 Å, with a dipole correction. Its k-mesh is 2×2 shifted for structures and 3×3 shifted for energies, which are extrapolated from a Gaussian smearing of 0.2 eV. Each energy had a search for lower electronic states. rev-vdW-DF2's also tested for a magnet, and the other methods have spin only where it found one. Wavenumbers are with the slab held still, so by the reduced mass the stretch of a bond to one of its atoms is too low, by up to about half where that atom is much the lighter. Reactants and products are each at their lowest found, and apart, from runs that aren't among those timed here. Atoms count as bonded within 1.22 times the sum of their covalent radii plus 0.1 Å, and hollows of different stacking aren't told apart.", "search": "The learned potential PET-MAD began 18 scans and 40 guesses with the bonds half made, and refined the lowest, which it also tried at 24 other places. Another learned potential climbed from 32 copies of the lowest tops. DFT tried 2 of the lowest paths, and a lower one may exist. Moves between sites and conformers are taken to be faster than the step. One calculator jumped between all these structures, which is the likely cause of any warning on its trajectory's energy.", "known_errors": ["Against 15 barriers of small molecules on Ru, Rh, Ir and NiAl, derived from measurements (three are those of functionals that match molecular beams, one of them RPBE), the mean absolute error was 0.41 eV (46% of the mean size) in rev-vdW-DF2, 0.50 (55%) in r²SCAN+rVV10, 0.35 (39%) in optB88-vdW and 0.16 (18%) in RPBE. On average rev-vdW-DF2 put the 7 from the gas 0.56 eV (77%) too low, the 5 splittings on the surface 0.29 eV (31%) too low and the 3 recombinations 0.28 eV (22%) too high. In rev-vdW-DF2, 29 differences between them of over 0.2 eV (0.87 on average) were 58% off, and 86% had the right sign. So rev-vdW-DF2 missed our pass mark (0.2 eV and 25%, with differences under 50% off and 85% right in sign). RPBE met it. Trends between faces are barely tested. No measured case had a halogen, a precursor or a large ligand, or was on Mo or a silicide.", "A random 162 steps were searched again on PET-MAD alone, about three times as hard and from another seed. In rev-vdW-DF2 its top was over 0.1 eV lower (about 14% of a typical barrier) in 24, and that much higher in 11. Only 10 of the lower ones were converged saddles that lead to the products, and those were at most 0.5 eV lower.", "As a test of the program alone, VASP made r²SCAN+rVV10 single points on the same structures for 1099 steps of smaller fragments without spin. Its barriers differed from our DFT code's by a mean 0.004 eV (0.6% of their mean size), and by at most 0.03."], "outcome": "The top is a saddle that was converged on DFT's forces, with a negative curvature along its mode. DFT relaxations from its two sides gave the structures before and after it. Those could stop at 0.05 eV/Å, so either may be a shelf and no true minimum.", "top_above_the_reactants_eV": {"r²SCAN+rVV10": 1.27, "optB88-vdW": 1.18, "RPBE": 1.07}, "reaction_energy_eV": {"rev-vdW-DF2": 0.5, "r²SCAN+rVV10": 0.48, "optB88-vdW": 0.47, "RPBE": 0.33, "range": "0.17 eV, 38% of their mean size (0.03 eV without RPBE)", "signs": "agree"}, "rates": {"about": "By transition-state theory, at kT/h over the highest in free energy of the top and the two sides, with no tunnelling, diffusion or count of equivalent paths. Where two fragments meet, a constant is per site, and is to be multiplied by both coverages. The adsorbate's atoms vibrate harmonically on a rigid slab, with imaginary modes and those under 50 cm⁻¹ raised to that, which understates the entropy of what is loosely bound.", "°C": [200, 300, 400], "forward": {"rev-vdW-DF2_zero_point_change_to_the_top_eV": -0.09, "rev-vdW-DF2_prefactor_over_the_top_at_300_°C_per_s": "1.9e+13", "log10_rate_constant_per_s": {"rev-vdW-DF2": [1.7, 3.8, 5.3], "r²SCAN+rVV10": [0.7, 2.9, 4.5], "optB88-vdW": [1.6, 3.7, 5.2], "RPBE": [2.8, 4.6, 6.0], "range": [2.1, 1.7, 1.5], "range_without_RPBE": [1.0, 0.9, 0.8]}}, "backward": {"rev-vdW-DF2_zero_point_change_to_the_top_eV": -0.07, "rev-vdW-DF2_prefactor_over_the_top_at_300_°C_per_s": "2.8e+13", "log10_rate_constant_per_s": {"rev-vdW-DF2": [6.9, 8.1, 9.0], "r²SCAN+rVV10": [5.7, 7.1, 8.1], "optB88-vdW": [6.5, 7.8, 8.7], "RPBE": [6.2, 7.6, 8.5], "range": [1.2, 1.0, 0.9], "range_without_RPBE": [1.2, 1.0, 0.9]}}}, "in_rev-vdW-DF2": {"apart": {"SiHI2*": "I to 1 Ti (×2); Si to 1 Si and 2 Ti", "H*": "H to 2 Ti", "SiI2*": "Si to 1 Si and 1 Ti; I to 1 Ti"}, "along_the_path": {"before": {"eV_against_the_top_on_the_structures_mesh": -0.84, "parting_Si2–H3_Å": 1.6, "bonded": "Si to 2 Ti; H to 1 Ti; I to 1 Ti"}, "top": {"eV_against_the_top_on_the_structures_mesh": 0.0, "parting_Si2–H3_Å": 2.99, "bonded": "Si to 2 Si and 2 Ti; H to 1 Ti; I to 1 Ti"}, "after": {"eV_against_the_top_on_the_structures_mesh": -0.29, "parting_Si2–H3_Å": 3.83, "bonded": "Si to 2 Si and 2 Ti; H to 1 Si and 1 Ti; I to 1 Ti"}}, "at_the_top": {"bonds_to_the_slab_Å": {"Si2–Ti(s)": [2.59, 2.71], "Si2–Si(s)": [2.7, 2.87], "H3–Ti(s)": [1.78], "I4–Ti(s)": [2.78]}, "own_bonds_Å": {"I1–Si2": 2.52, "Si2–I4": 2.76}, "bader_charge_e": -0.95, "bader_charges_e": {"I1": -0.43, "Si2": 0.3, "H3": -0.42, "I4": -0.4}, "work_function_eV": {"clean": 4.38, "with_it": 5.02}, "d_band_centre_of_the_bonded_atoms_when_clean_eV": 1.04, "largest_move_of_a_slab_atom_Å": 0.18, "wavenumbers_cm-1": "380i 19 28 44 54 81 100 133 207 262 328 1455", "structure_Å": "I1 0.00 0.00 3.64; Si2 -1.38 0.63 1.62; H3 -1.10 3.60 1.43; I4 -3.90 0.09 2.60; Si(s) -2.66 0.72 -0.76; Ti(s) -0.12 -0.34 -0.58; Ti(s) -1.05 2.59 -0.04; Si(s) -2.20 -1.64 0.06; Ti(s) -4.71 -0.56 0.02"}}, "run_times": ["a search for a fragment's poses with the learned potential PET-MAD (76 atoms): 348 s on 16 vCPUs (Intel Xeon).", "a search for a step's saddles with the learned potential PET-MAD (76 atoms): 1,871 s on 16 vCPUs (AMD EPYC).", "rev-vdW-DF2 search for a saddle and its ends in our DFT code, with the learned potential PET-MAD choosing the steps, 2 runs (76 atoms): 2,293 to 7,163 s each on 16 vCPUs (AMD EPYC, Intel Xeon).", "rev-vdW-DF2 relaxation of a slab in our DFT code (72 atoms): 31 s on 16 vCPUs (AMD EPYC).", "rev-vdW-DF2 single point on a slab in our DFT code, with a search for lower electronic states, 3 runs (72 to 76 atoms): 14 to 344 s each on 16 vCPUs (AMD EPYC).", "r²SCAN+rVV10 single point on a slab in our DFT code, with a search for lower electronic states, 2 runs (72 to 76 atoms): 104 to 107 s each on 16 vCPUs (AMD EPYC).", "optB88-vdW single point on a slab in our DFT code, with a search for lower electronic states, 2 runs (72 to 76 atoms): 31 to 41 s each on 16 vCPUs (AMD EPYC).", "RPBE single point on a slab in our DFT code, with a search for lower electronic states, 2 runs (72 to 76 atoms): 26 to 40 s each on 16 vCPUs (AMD EPYC, Intel Xeon).", "searches for saddles and their ends with a learned potential, and not DFT (76 atoms): 22 s on one shared H100.", "rev-vdW-DF2 relaxation of a held top in our DFT code, with the learned potential PET-MAD choosing the steps (76 atoms): 137 s on 16 vCPUs (Intel Xeon).", "rev-vdW-DF2 force constants of an adsorbate by finite differences in our DFT code (76 atoms): 623 s on 16 vCPUs (Intel Xeon)."]}